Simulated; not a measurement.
{"material": "amorphous SiO₂/largely crystalline HfO₂ with an oxide layer of U", "family": "dipole layers between amorphous silica and largely crystalline hafnia", "design": {"dopant": "U", "codopant": null, "share": 50}, "added_cations_1e14_per_cm2": {"U": 7.26}, "method": "Learned potentials made this structure. NEP89 quenched the two films, and PET-MAD relaxed them, and then, with every mass set to 25 u, melted the middle of the stack at 5000 K, held it at 3200 K for 4.5 ps, cooled it to 1400 K in 9 ps and then to 100 K, and relaxed it. r²SCAN at 500 eV (PAW, Γ point, dipole correction) then relaxed it for up to 12 steps, towards 0.12 eV/Å. Atoms tagged 0 stayed where the potentials put them, and those tagged 2 moved as one body. The undoped stacks' and crystalline oxides' values were calculated beforehand in the DFT code, with the same PAW files. A threshold shift is the vacuum step of a blank, which is the same stack with a layer of HfO₂, less this stack's.", "check_against_measurements": "This method missed its check: for six elements, differences between mean shifts were 0.32 V off, where 0.25 was allowed and predicting no change gives 0.44. That supports a large change's direction, and not its size. The other quantities are unchecked. No measured shift was compared for U.", "limits": "There is no silicon channel, gate metal or fixed charge, and the layer was put at the interface by hand. The potentials have no explicit long-range electrostatics. PET-MAD's energies favour large dipoles more than r²SCAN's do, so it probably exaggerates differences between layers. The slab's free faces can set its gap. The melt's height is fixed by an assumed volume for each oxide, which the added thickness mostly repeats.", "note": "This is one small glass. Its step scatters from glass to glass by 0.6 to 1.2 V, depending on the layer, so only the mean of many is a prediction. A state's shares are as the DFT code divides it among the atoms, and another division would give other shares.", "zero_of_the_shifts": "The blank only adds HfO₂ to HfO₂, which should shift nothing, yet its vacuum step lies 0.26 ± 0.05 V from that of the stack with no layer, for an unknown cause. So the zero of these shifts is unsure by about that much, and those from the blank were mostly more negative than the measured ones.", "threshold_shift_of_all_cells_V": {"mean": -0.264, "standard_error": 0.067, "cells": 119, "mean_from_the_stack_with_no_layer": -0.005}, "r2SCAN": {"vacuum_step_hafnia_less_silica_eV": -1.929, "slab_gap_eV": 1.271, "highest_filled_state_shares": {"O": 0.76, "Si": 0.03, "Hf": 0.0, "U": 0.21}, "lowest_empty_state_shares": {"O": 0.08, "Si": 0.0, "Hf": 0.0, "U": 0.91}, "threshold_shift_V": 0.405, "largest_force_left_eV_per_angstrom": 0.045, "dopants": {"U": {"effective_coordination_number": 3.7, "oxygen_bond_angstrom": 1.937, "share_of_its_oxygens_on_Si": 0.1, "share_of_its_oxygens_on_Hf": 0.45}}, "Si_O_Si_bridges": 43, "oxygens_on_one_Si": 10, "O_O_bonds": 0}, "structure_from_the_learned_potentials": {"cell_angstrom": [10.5, 10.5, 30.0], "elements": "O Si Si O O O Si O O O O Si O Si Si O Si Si O O O Si Si O O O O O O O O O Si O O O Si Si O O O Si O O O O Si O Si O Si O O O O Si O O Si Si O O Si Si O O Si O Si O O O Hf O O Hf O O Hf O O O Hf Hf Hf O O Hf O O Hf O O Hf O O O Hf O O O O O O Hf Hf O O O O O O O O O O O Hf Hf O O O O O O Hf Hf O O Hf O O Hf Hf Hf O O O O Hf O Hf Hf Hf U O O U O O O O O O O O U O O O U O O O O O U O O U O O O O U U", "tags": "11011110011110101111101110110111100101000000001100000110011111001001000012212211222112212211122211111112211121121222122111212212221122222111122111111111111111111111111111111111", "positions_angstrom": [[1.599, 2.759, 9.492], [1.553, 7.88, 9.112], [0.545, 3.571, 8.61], [6.261, 2.849, 14.557], [10.402, 4.576, 9.709], [8.827, 4.527, 11.768], [6.513, 2.824, 10.649], [4.433, 6.752, 5.023], [5.133, 9.379, 5.519], [8.952, 10.061, 10.425], [4.841, 5.493, 9.271], [9.453, 5.512, 10.598], [8.022, 0.905, 15.144], [8.955, 9.348, 6.659], [5.951, 4.089, 13.485], [5.259, 4.156, 5.079], [10.258, 6.904, 13.069], [7.565, 0.105, 11.009], [1.535, 4.149, 16.29], [3.68, 0.107, 9.758], [1.874, 6.086, 19.164], [8.358, 6.497, 7.913], [1.344, 9.445, 13.495], [2.326, 5.159, 11.469], [10.41, 10.209, 13.554], [4.256, 7.725, 7.46], [8.601, 6.368, 9.518], [10.243, 6.611, 11.48], [6.817, 6.023, 7.837], [5.35, 2.049, 9.797], [5.657, 3.343, 19.078], [7.405, 10.071, 12.511], [5.163, 0.49, 9.281], [9.848, 2.943, 7.636], [9.446, 10.3, 7.873], [4.402, 4.466, 13.798], [4.066, 5.213, 5.457], [2.358, 10.102, 10.596], [5.896, 3.523, 7.489], [5.955, 1.586, 5.564], [10.474, 4.151, 5.346], [6.244, 3.152, 5.943], [1.408, 8.662, 7.696], [2.59, 8.597, 5.456], [10.284, 9.016, 5.734], [8.441, 7.936, 7.233], [9.74, 4.03, 13.064], [0.964, 0.095, 9.845], [6.064, 0.06, 6.177], [7.864, 3.404, 5.757], [1.165, 8.214, 6.163], [2.559, 4.74, 5.009], [1.379, 4.453, 7.512], [7.646, 1.744, 11.016], [2.25, 6.632, 15.616], [1.242, 4.994, 5.961], [0.971, 6.608, 5.992], [2.362, 6.492, 8.854], [7.789, 2.505, 15.18], [10.111, 9.821, 9.344], [6.314, 10.156, 10.075], [7.022, 4.045, 9.712], [9.262, 3.897, 6.421], [3.867, 6.323, 8.25], [2.488, 8.519, 10.222], [5.434, 0.229, 7.677], [4.122, 8.143, 5.862], [10.483, 8.213, 9.492], [6.134, 4.733, 8.55], [9.126, 5.378, 7.063], [7.634, 10.082, 6.02], [3.843, 5.244, 7.056], [5.728, 4.718, 20.816], [5.523, 7.654, 23.174], [5.522, 10.377, 22.981], [0.308, 2.353, 19.583], [9.022, 7.653, 23.173], [7.274, 5.167, 24.935], [0.4, 7.534, 19.677], [0.367, 3.785, 21.074], [9.025, 10.376, 22.981], [0.272, 2.726, 24.985], [9.022, 3.874, 24.562], [9.157, 4.945, 20.801], [7.707, 2.783, 18.648], [3.771, 5.168, 24.936], [9.02, 2.402, 23.173], [8.586, 9.781, 14.036], [3.772, 7.976, 24.988], [7.272, 2.726, 24.991], [8.862, 10.362, 20.844], [7.813, 3.206, 16.651], [3.602, 6.364, 21.27], [9.024, 9.123, 24.564], [0.273, 7.975, 24.987], [0.273, 10.418, 24.938], [9.073, 6.552, 19.526], [2.127, 4.903, 20.854], [3.035, 9.878, 17.196], [7.287, 8.942, 21.198], [7.318, 6.16, 21.371], [7.121, 0.973, 17.848], [0.074, 9.108, 20.865], [0.271, 5.168, 24.936], [2.023, 3.873, 24.562], [7.23, 7.473, 19.765], [3.908, 3.785, 20.977], [2.805, 1.666, 11.571], [7.272, 10.416, 24.938], [3.7, 1.078, 21.314], [8.412, 9.264, 19.004], [9.024, 5.127, 22.978], [0.306, 1.065, 21.308], [2.023, 10.376, 22.981], [5.523, 5.128, 22.979], [5.523, 2.402, 23.175], [7.165, 0.982, 21.346], [5.523, 3.874, 24.562], [7.272, 6.538, 23.462], [5.012, 0.77, 19.202], [10.338, 5.409, 13.772], [2.104, 8.653, 19.45], [2.023, 2.402, 23.173], [4.471, 4.527, 16.692], [3.772, 2.726, 24.988], [3.772, 1.287, 23.464], [3.885, 7.616, 19.642], [7.273, 7.975, 24.989], [2.022, 5.127, 22.979], [2.023, 9.123, 24.563], [3.883, 7.518, 17.483], [5.55, 6.219, 19.533], [0.272, 6.538, 23.461], [5.523, 9.124, 24.564], [0.271, 1.287, 23.462], [2.022, 7.654, 23.171], [3.772, 10.417, 24.939], [7.517, 3.755, 20.608], [5.614, 8.787, 19.301], [2.014, 10.137, 20.892], [5.885, 3.5, 11.974], [7.272, 1.288, 23.464], [3.772, 6.538, 23.461], [5.559, 10.183, 20.908], [3.825, 8.213, 15.711], [0.456, 2.011, 17.459], [10.449, 10.011, 16.886], [3.682, 3.411, 15.536], [1.037, 7.836, 13.372], [5.815, 6.98, 15.295], [1.946, 0.923, 19.302], [7.041, 5.22, 13.849], [7.175, 7.424, 17.598], [8.046, 8.712, 15.654], [9.463, 3.892, 18.95], [9.023, 1.399, 19.484], [2.368, 3.388, 11.463], [2.182, 9.952, 12.212], [3.321, 2.009, 17.181], [2.162, 3.488, 19.234], [3.807, 2.259, 19.302], [0.413, 6.312, 21.322], [8.919, 7.636, 13.636], [8.878, 3.177, 14.141], [0.501, 3.191, 12.508], [4.151, 8.499, 13.988], [7.118, 9.581, 17.411], [9.196, 5.836, 16.127], [2.074, 9.708, 14.921], [7.576, 6.527, 15.524], [5.552, 9.594, 16.293], [2.766, 2.324, 14.429], [3.844, 9.048, 21.134], [0.311, 7.422, 17.546], [0.955, 5.803, 16.87], [1.537, 0.48, 16.902]]}, "structure_after_r2SCAN": {"cell_angstrom": [10.5, 10.5, 30.0], "elements": "O Si Si O O O Si O O O O Si O Si Si O Si Si O O O Si Si O O O O O O O O O Si O O O Si Si O O O Si O O O O Si O Si O Si O O O O Si O O Si Si O O Si Si O O Si O Si O O O Hf O O Hf O O Hf O O O Hf Hf Hf O O Hf O O Hf O O Hf O O O Hf O O O O O O Hf Hf O O O O O O O O O O O Hf Hf O O O O O O Hf Hf O O Hf O O Hf Hf Hf O O O O Hf O Hf Hf Hf U O O U O O O O O O O O U O O O U O O O O O U O O U O O O O U U", "tags": "11011110011110101111101110110111100101000000001100000110011111001001000012212211222112212211122211111112211121121222122111212212221122222111122111111111111111111111111111111111", "positions_angstrom": [[1.608, 2.841, 9.576], [1.558, 7.894, 9.108], [0.545, 3.571, 8.61], [6.221, 2.905, 14.435], [10.344, 4.606, 9.652], [8.88, 4.562, 11.8], [6.567, 2.82, 10.553], [4.433, 6.752, 5.023], [5.133, 9.379, 5.519], [8.844, 9.948, 10.392], [4.835, 5.477, 9.28], [9.436, 5.532, 10.576], [8.003, 1.058, 15.106], [8.955, 9.348, 6.659], [5.863, 4.107, 13.341], [5.259, 4.156, 5.079], [10.208, 7.074, 13.002], [7.489, 0.087, 10.959], [1.73, 4.45, 16.094], [3.574, 0.309, 9.7], [1.528, 6.151, 18.901], [8.358, 6.497, 7.913], [1.239, 9.694, 13.309], [2.165, 5.356, 11.339], [10.302, 10.441, 13.394], [4.256, 7.725, 7.46], [8.569, 6.406, 9.524], [10.178, 6.665, 11.457], [6.817, 6.023, 7.837], [5.38, 2.095, 9.714], [5.433, 3.515, 18.984], [7.303, 10.143, 12.492], [5.106, 0.546, 9.247], [9.848, 2.943, 7.636], [9.446, 10.3, 7.873], [4.237, 4.309, 13.536], [4.066, 5.213, 5.457], [2.287, 10.19, 10.474], [5.896, 3.523, 7.489], [5.955, 1.586, 5.564], [10.474, 4.151, 5.346], [6.244, 3.152, 5.943], [1.408, 8.662, 7.696], [2.59, 8.597, 5.456], [10.284, 9.016, 5.734], [8.441, 7.936, 7.233], [9.821, 4.178, 13.105], [0.868, 0.14, 9.778], [6.064, 0.06, 6.177], [7.864, 3.404, 5.757], [1.165, 8.214, 6.163], [2.559, 4.74, 5.009], [1.379, 4.453, 7.512], [7.674, 1.717, 10.914], [1.92, 6.995, 15.406], [1.242, 4.994, 5.961], [0.971, 6.608, 5.992], [2.375, 6.514, 8.872], [7.754, 2.658, 15.113], [10.047, 9.792, 9.334], [6.182, 10.166, 10.098], [7.1, 4.055, 9.657], [9.262, 3.897, 6.421], [3.867, 6.323, 8.25], [2.484, 8.606, 10.198], [5.434, 0.229, 7.677], [4.122, 8.143, 5.862], [10.492, 8.208, 9.495], [6.134, 4.733, 8.55], [9.126, 5.378, 7.063], [7.634, 10.082, 6.02], [3.843, 5.244, 7.056], [5.523, 4.901, 20.667], [5.302, 7.805, 23.003], [5.3, 10.528, 22.809], [0.1, 2.512, 19.428], [8.801, 7.804, 23.001], [7.053, 5.318, 24.764], [0.141, 7.675, 19.434], [0.129, 3.928, 20.947], [8.804, 10.528, 22.81], [0.051, 2.878, 24.814], [8.801, 4.025, 24.391], [8.941, 5.1, 20.639], [7.482, 2.923, 18.538], [3.55, 5.319, 24.764], [8.799, 2.554, 23.001], [8.527, 9.942, 13.971], [3.55, 8.127, 24.816], [7.051, 2.877, 24.82], [8.66, 10.518, 20.661], [7.665, 3.356, 16.574], [3.353, 6.522, 21.043], [8.803, 9.274, 24.393], [0.052, 8.127, 24.816], [0.052, 10.569, 24.767], [8.83, 6.691, 19.323], [1.87, 5.074, 20.684], [2.935, 10.033, 17.017], [7.085, 9.074, 21.02], [7.096, 6.324, 21.193], [6.833, 1.151, 17.696], [-0.162, 9.24, 20.658], [0.05, 5.319, 24.764], [1.802, 4.024, 24.391], [7.019, 7.619, 19.559], [3.698, 3.946, 20.895], [3.194, 2.056, 11.822], [7.051, 10.567, 24.767], [3.451, 1.222, 21.176], [8.185, 9.429, 18.818], [8.803, 5.278, 22.807], [0.086, 1.193, 21.128], [1.802, 10.527, 22.81], [5.302, 5.279, 22.808], [5.302, 2.554, 23.004], [6.952, 1.127, 21.16], [5.302, 4.025, 24.391], [7.051, 6.69, 23.291], [4.848, 0.938, 19.136], [10.326, 5.626, 13.816], [1.87, 8.74, 19.274], [1.802, 2.553, 23.002], [4.713, 4.669, 16.301], [3.551, 2.878, 24.817], [3.551, 1.438, 23.292], [3.689, 7.779, 19.408], [7.052, 8.126, 24.818], [1.8, 5.278, 22.808], [1.802, 9.274, 24.392], [3.654, 7.611, 17.273], [5.337, 6.382, 19.358], [0.05, 6.689, 23.29], [5.302, 9.275, 24.393], [0.05, 1.439, 23.291], [1.801, 7.805, 23.0], [3.551, 10.568, 24.768], [7.303, 3.912, 20.49], [5.413, 8.958, 19.081], [1.756, 10.229, 20.708], [5.947, 3.532, 11.855], [7.05, 1.439, 23.293], [3.551, 6.69, 23.29], [5.384, 10.276, 20.759], [3.605, 8.497, 15.537], [0.335, 2.27, 17.299], [10.483, 10.204, 16.83], [3.764, 3.401, 15.472], [0.949, 8.095, 13.143], [5.714, 7.336, 15.008], [1.738, 1.03, 19.128], [6.81, 5.322, 13.786], [6.901, 7.589, 17.411], [7.946, 8.888, 15.595], [9.24, 4.029, 18.832], [8.82, 1.536, 19.291], [2.493, 3.632, 11.478], [2.117, 10.275, 12.085], [3.285, 2.242, 17.219], [1.958, 3.606, 19.178], [3.624, 2.402, 19.343], [0.197, 6.484, 21.118], [8.867, 7.796, 13.599], [8.895, 3.365, 14.175], [0.661, 3.405, 12.675], [3.911, 8.658, 13.796], [6.885, 9.769, 17.223], [8.916, 5.94, 16.039], [1.927, 9.911, 14.772], [7.388, 6.725, 15.354], [5.404, 9.895, 16.008], [2.664, 2.168, 14.735], [3.63, 9.202, 20.91], [0.062, 7.537, 17.285], [0.8, 5.968, 16.615], [1.474, 0.785, 16.705]]}, "run_times": ["melt and quench of 2 cells with the learned potential PET-MAD, 64 runs (176 atoms): 2,322 to 5,152 s each on 4 vCPUs (AMD EPYC, Intel Xeon).", "r²SCAN relaxation, 127 runs (176 atoms): 468 to 9,899 s each on 16 vCPUs (AMD EPYC, Intel Xeon).", "HSE06 single point, 4 runs (176 atoms): 691 to 1,403 s each on 16 vCPUs (AMD EPYC, Intel Xeon)."]}